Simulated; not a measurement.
{"formula": "LiMoO2", "space_group": "C2/m", "property": "band gap", "method": {"name": "HSE06, without phonons or spin–orbit coupling", "program": "dft", "known_error": "In our one test on a magnet of a 4d or 5d metal HSE06's gap was about 2 eV wider than the measured one, and in 44 magnetic insulators of 3d metals it missed by 0.7 eV on average."}, "notes": ["Whether the gap is direct is judged in the zone of the magnetic cell, which is 4 times as large as the crystal's primitive cell and folds its bands.", "Excitations within a partly filled d shell can absorb light far below this gap.", "An atomic sphere holds only a third to three quarters of a 4d or 5d ion's spin.", "The remaining notes are on the crystal's structure and ground state.", "The gap in r²SCAN+U may be too narrow, but a U on Mo or W can also open a gap in a crystal that is really a metal.", "r²SCAN+U can choose the wrong magnetic order, or give one to a crystal that really has none."], "caution": "Some of these results are doubtful; see the notes after them.", "structure": {"cell": {"a": 5.376, "b": 3.006, "c": 5.342, "beta": 110.21}, "sites": [["Li", "2c", 0, 0, 0.5], ["Mo", "2b", 0, 0.5, 0], ["O", "4i", 0.2562, 0, 0.2428]], "relaxed_in": "r²SCAN+U (U = 2.7 eV on Mo)", "starting_structure": "a calculated one from the Materials Project"}, "values": {"band_gap_eV": 2.91, "gap_type": "indirect", "least_direct_gap_eV": 2.98, "sizes_of_the_largest_moments_within_atomic_spheres_μB": {"Mo": 1.56}}, "ground_state": {"method": "r²SCAN+U", "program": "dft", "energy_above_hull_meV_per_atom": 0, "band_gap_eV": 3.54, "magnetic_order": "antiferromagnetic"}, "notes_on_the_results": {"notes": ["HSE06 can hold up moments and open a false gap in a compound of a 4d or 5d metal that is really a metal, as many ruthenates and molybdates are.", "The remaining notes are on the crystal's structure and ground state.", "The crystal's relaxation began in space group C2/m with 8 atoms in the primitive cell, and ended within 0.03 Å of a smaller cell in that group.", "The lowest calculated mixture of competing phases rests on the fitted energy of Mo, with which that metal's compounds are usually off by 0.1 eV for each of its atoms, and seldom by over 0.3. Alloys and other metal-rich compounds of Mo are left out in r²SCAN+U, and one of them might lower the mixture.", "In its magnetic order, a distortion shifts atoms by up to 0.08 Å, which is averaged out in the structure that is given.", "A U works against bonds between atoms of Mo or W, and favours moments in their place. In this crystal, atoms of Mo or W have moments, and their polyhedra share edges or faces. Not all such neighbours really bond. But if these do, their moments, their couplings and the gap may be false, and a form with shorter bonds may be more stable. An oxide may also seem much more stable than it is: of 36 with such moments, the U lowered the energy above the hull in 28, and by over 100 meV per atom in 11."]}, "run_times": {"this_property": ["HSE06 single point with band energies (16 atoms, 36 k-points, bands at 9 k-points, spin-polarised): 21 s on 16 vCPUs (AMD EPYC).", "PBEsol+U single point (16 atoms, 18 k-points, spin-polarised): 6 s on 4 vCPUs (AMD EPYC).", "HSE06 single point (16 atoms, 36 k-points, spin-polarised): 16 s on 16 vCPUs (AMD EPYC).", "Together these used 10 vCPU-minutes."]}}